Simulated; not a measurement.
{"material": "amorphous SiO₂/largely crystalline HfO₂ with an oxide layer of 50% Al and 50% Tc", "family": "dipole layers between amorphous silica and largely crystalline hafnia", "design": {"dopant": "Tc", "codopant": "Al", "share": 50}, "added_cations_1e14_per_cm2": {"Al": 3.63, "Tc": 3.63}, "method": "Learned potentials made this structure. NEP89 quenched the two films, and PET-MAD relaxed them, and then, with every mass set to 25 u, melted the middle of the stack at 5000 K, held it at 3200 K for 4.5 ps, cooled it to 1400 K in 9 ps and then to 100 K, and relaxed it. r²SCAN at 500 eV (PAW, Γ point, dipole correction) then relaxed it for up to 12 steps, towards 0.12 eV/Å. Atoms tagged 0 stayed where the potentials put them, and those tagged 2 moved as one body. The undoped stacks' and crystalline oxides' values were calculated beforehand in the DFT code, with the same PAW files. A threshold shift is the vacuum step of a blank, which is the same stack with a layer of HfO₂, less this stack's. In trials with Tc alone, no chain of bonds joined the silica to the hafnia in 8 of 11 cells. The shift of such a cell is that of two separate faces with the oxide between them, and not of a bonded gate stack.", "check_against_measurements": "This method missed its check: for six elements, differences between mean shifts were 0.32 V off, where 0.25 was allowed and predicting no change gives 0.44. That supports a large change's direction, and not its size. The other quantities are unchecked. Measured with Al alone, in other stacks: +40 mV for each 10¹⁴/cm² (Suarez-Segovia et al., IEEE Electron Device Letters), and +0.12 V for 0.56 nm of its oxide (Zheng et al., IEEE Transactions on Electron Devices, 2022). No measured shift was compared for Tc.", "limits": "There is no silicon channel, gate metal or fixed charge, and the layer was put at the interface by hand. The potentials have no explicit long-range electrostatics. PET-MAD's energies favour large dipoles more than r²SCAN's do, so it probably exaggerates differences between layers. The slab's free faces can set its gap. The melt's height is fixed by an assumed volume for each oxide, which the added thickness mostly repeats.", "note": "This is one small glass. Its step scatters from glass to glass by 0.6 to 1.2 V, depending on the layer, so only the mean of many is a prediction. A state's shares are as the DFT code divides it among the atoms, and another division would give other shares.", "zero_of_the_shifts": "The blank only adds HfO₂ to HfO₂, which should shift nothing, yet its vacuum step lies 0.26 ± 0.05 V from that of the stack with no layer, for an unknown cause. So the zero of these shifts is unsure by about that much, and those from the blank were mostly more negative than the measured ones.", "r2SCAN": {"vacuum_step_hafnia_less_silica_eV": -0.127, "slab_gap_eV": 0.466, "highest_filled_state_shares": {"O": 0.94, "Si": 0.0, "Hf": 0.01, "Al": 0.04, "Tc": 0.01}, "lowest_empty_state_shares": {"O": 0.5, "Si": 0.01, "Hf": 0.0, "Al": 0.01, "Tc": 0.48}, "threshold_shift_V": -1.575, "largest_force_left_eV_per_angstrom": 0.109, "dopants": {"Al": {"effective_coordination_number": 3.63, "oxygen_bond_angstrom": 1.765, "share_of_its_oxygens_on_Si": 0.23, "share_of_its_oxygens_on_Hf": 0.38}, "Tc": {"effective_coordination_number": 3.98, "oxygen_bond_angstrom": 1.723, "share_of_its_oxygens_on_Si": 0.06, "share_of_its_oxygens_on_Hf": 0.35}}, "Si_O_Si_bridges": 46, "oxygens_on_one_Si": 4, "O_O_bonds": 0}, "structure_from_the_learned_potentials": {"cell_angstrom": [10.5, 10.5, 30.0], "elements": "O O O O O Si Si Si Si O Si Si O O O O O O O O Si Si O O Si Si O O O O Si O O Si Si O O Si O O Si Si Si Si O Si O O O O O O Si Si O O O Si O O O O O Si O O O O O Si O O Hf O Hf Hf Hf Hf O O O O O O O O O O O Hf O O O O O O O O O O O O O O Hf Hf Hf O O O O O Hf Hf Hf O O O O O Hf Hf Hf Hf Hf Hf O Hf O Hf Hf O O O O O Hf Hf O O Hf O O O O O O O O Al O Tc O O O O Tc O O Tc O O O Al O O O O Al Tc Al O", "tags": "0110100111100100111001010110001111000011111110111000011100000000001110012211112111212112212221211212122112122121212112121221222211221111212221121111111111111111111111111111", "positions_angstrom": [[1.5, 6.109, 8.412], [10.173, 2.345, 11.481], [5.123, 9.996, 17.32], [9.453, 1.032, 5.085], [10.071, 7.767, 12.568], [4.208, 8.184, 6.09], [9.647, 2.476, 5.88], [9.254, 6.716, 11.602], [0.827, 8.815, 12.472], [3.55, 9.577, 10.247], [7.735, 3.827, 9.254], [3.072, 6.487, 8.279], [7.533, 4.379, 7.781], [9.742, 5.152, 11.908], [8.498, 3.562, 5.467], [2.8, 2.696, 7.404], [2.407, 1.806, 9.745], [1.379, 4.06, 10.718], [5.011, 8.005, 12.55], [9.347, 2.106, 7.443], [7.524, 4.675, 6.195], [10.257, 3.903, 10.977], [7.769, 8.031, 7.524], [4.082, 3.815, 10.579], [6.704, 9.218, 7.554], [0.324, 7.212, 8.754], [7.646, 6.94, 11.915], [3.265, 4.152, 5.32], [8.193, 6.123, 5.81], [9.105, 8.671, 5.284], [2.656, 3.064, 10.75], [6.248, 2.871, 11.786], [9.489, 0.51, 9.558], [6.863, 1.599, 10.987], [9.963, 10.041, 5.596], [0.976, 9.902, 5.077], [5.645, 8.907, 6.369], [2.952, 1.328, 8.269], [5.673, 0.517, 10.832], [2.756, 2.394, 12.292], [6.161, 6.83, 12.756], [2.58, 8.293, 10.115], [9.655, 0.818, 11.159], [5.568, 4.242, 11.18], [9.778, 6.96, 10.01], [2.338, 2.895, 5.848], [8.106, 0.844, 11.707], [3.483, 6.972, 9.769], [6.627, 4.706, 10.05], [3.351, 7.867, 7.443], [0.69, 3.065, 5.715], [9.98, 10.101, 7.219], [4.397, 5.188, 5.958], [4.922, 10.207, 9.661], [5.894, 9.131, 8.968], [5.444, 5.438, 12.218], [5.934, 4.643, 5.755], [2.359, 10.478, 5.692], [3.961, 5.355, 7.526], [3.424, 9.337, 5.27], [2.252, 0.192, 7.324], [2.692, 1.472, 5.097], [4.458, 0.77, 8.532], [8.807, 7.499, 6.417], [10.143, 7.243, 7.28], [4.354, 6.725, 5.343], [1.278, 8.502, 9.13], [9.291, 4.026, 9.672], [7.344, 2.254, 9.548], [9.003, 0.622, 8.0], [7.481, 0.161, 7.57], [1.893, 8.015, 11.52], [3.863, 4.958, 24.494], [5.013, 3.207, 24.919], [7.913, 8.256, 20.812], [5.162, 3.158, 19.214], [0.043, 6.849, 19.651], [0.432, 10.177, 19.395], [10.263, 3.217, 24.923], [4.082, 10.104, 21.108], [3.965, 6.71, 21.045], [1.458, 3.15, 21.258], [2.571, 3.215, 24.87], [6.5, 4.927, 19.163], [5.333, 4.958, 23.105], [9.288, 3.306, 21.266], [9.236, 6.615, 21.214], [5.332, 8.46, 23.103], [10.259, 10.216, 24.918], [5.444, 10.222, 19.594], [7.817, 10.214, 24.868], [7.859, 8.464, 22.911], [5.334, 1.462, 23.1], [9.498, 8.772, 19.754], [2.568, 10.212, 24.865], [3.901, 3.235, 20.832], [6.988, 4.935, 16.515], [2.612, 1.467, 22.91], [1.467, 1.481, 19.282], [2.61, 8.466, 22.906], [8.773, 6.104, 18.869], [5.01, 10.21, 24.915], [5.008, 6.708, 24.918], [10.428, 2.476, 17.432], [5.285, 6.641, 19.511], [1.198, 10.217, 23.392], [2.851, 1.442, 20.785], [7.861, 4.963, 22.913], [10.259, 6.713, 24.919], [1.463, 8.401, 19.318], [7.816, 6.717, 24.869], [6.647, 6.597, 21.194], [6.452, 3.211, 23.393], [7.881, 1.718, 20.793], [1.201, 3.217, 23.395], [4.546, 3.074, 17.397], [4.263, 5.039, 15.322], [7.863, 1.466, 22.912], [6.961, 10.23, 21.187], [7.82, 3.214, 24.87], [2.661, 4.948, 20.715], [3.861, 8.46, 24.491], [9.111, 8.463, 24.496], [8.048, 4.919, 20.716], [6.447, 6.71, 23.394], [9.114, 4.963, 24.497], [2.567, 6.715, 24.861], [3.866, 1.46, 24.494], [1.452, 6.726, 21.244], [0.041, 3.001, 19.67], [6.449, 10.212, 23.393], [0.082, 8.466, 23.106], [8.618, 3.582, 18.99], [6.661, 3.318, 21.245], [8.167, 1.045, 16.62], [0.742, 6.046, 14.753], [9.115, 1.466, 24.497], [2.861, 8.424, 20.794], [0.084, 1.469, 23.107], [2.612, 4.96, 22.908], [1.196, 6.714, 23.39], [1.465, 10.199, 21.223], [4.128, 1.254, 19.26], [0.082, 4.964, 23.104], [5.138, 7.002, 17.158], [2.617, 8.68, 16.994], [4.393, 8.559, 15.103], [6.559, 1.501, 19.295], [2.873, 2.312, 15.2], [3.544, 3.838, 16.274], [6.447, 6.664, 14.318], [0.58, 5.506, 16.329], [1.928, 9.056, 13.654], [0.15, 10.218, 11.864], [1.877, 4.362, 16.692], [5.131, 2.623, 13.936], [9.843, 1.127, 16.524], [0.913, 4.908, 19.455], [0.072, 10.212, 17.308], [4.272, 8.571, 16.851], [10.322, 1.248, 14.912], [9.563, 4.746, 16.516], [4.067, 0.145, 13.544], [7.969, 4.846, 17.886], [0.563, 6.843, 17.4], [9.521, 1.052, 19.886], [4.134, 8.435, 19.104], [3.92, 5.109, 19.129], [3.711, 8.802, 13.442], [3.693, 1.835, 13.743], [5.795, 5.767, 15.654], [6.578, 8.401, 19.345]]}, "structure_after_r2SCAN": {"cell_angstrom": [10.5, 10.5, 30.0], "elements": "O O O O O Si Si Si Si O Si Si O O O O O O O O Si Si O O Si Si O O O O Si O O Si Si O O Si O O Si Si Si Si O Si O O O O O O Si Si O O O Si O O O O O Si O O O O O Si O O Hf O Hf Hf Hf Hf O O O O O O O O O O O Hf O O O O O O O O O O O O O O Hf Hf Hf O O O O O Hf Hf Hf O O O O O Hf Hf Hf Hf Hf Hf O Hf O Hf Hf O O O O O Hf Hf O O Hf O O O O O O O O Al O Tc O O O O Tc O O Tc O O O Al O O O O Al Tc Al O", "tags": "0110100111100100111001010110001111000011111110111000011100000000001110012211112111212112212221211212122112122121212112121221222211221111212221121111111111111111111111111111", "positions_angstrom": [[1.5, 6.109, 8.412], [10.144, 2.33, 11.492], [4.682, 9.616, 17.324], [9.453, 1.032, 5.085], [10.008, 7.744, 12.522], [4.208, 8.184, 6.09], [9.647, 2.476, 5.88], [9.175, 6.684, 11.594], [0.751, 8.8, 12.485], [3.528, 9.569, 10.217], [7.723, 3.813, 9.253], [3.072, 6.487, 8.279], [7.533, 4.379, 7.781], [9.682, 5.125, 11.886], [8.498, 3.562, 5.467], [2.8, 2.696, 7.404], [2.374, 1.785, 9.733], [1.358, 4.032, 10.739], [4.91, 7.97, 12.553], [9.347, 2.106, 7.443], [7.524, 4.675, 6.195], [10.232, 3.88, 10.979], [7.769, 8.031, 7.524], [4.052, 3.798, 10.488], [6.704, 9.218, 7.554], [0.302, 7.189, 8.766], [7.57, 6.895, 11.951], [3.265, 4.152, 5.32], [8.193, 6.123, 5.81], [9.105, 8.671, 5.284], [2.642, 3.043, 10.732], [6.161, 2.853, 11.785], [9.461, 0.514, 9.56], [6.82, 1.598, 10.99], [9.963, 10.041, 5.596], [0.976, 9.902, 5.077], [5.645, 8.907, 6.369], [2.952, 1.328, 8.269], [5.65, 0.496, 10.834], [2.825, 2.351, 12.257], [6.047, 6.784, 12.759], [2.557, 8.284, 10.136], [9.614, 0.81, 11.166], [5.516, 4.223, 11.139], [9.725, 6.925, 9.996], [2.338, 2.895, 5.848], [8.067, 0.854, 11.709], [3.462, 6.968, 9.775], [6.623, 4.691, 10.056], [3.351, 7.867, 7.443], [0.69, 3.065, 5.715], [9.98, 10.101, 7.219], [4.397, 5.188, 5.958], [4.907, 10.192, 9.656], [5.892, 9.125, 8.964], [5.333, 5.421, 12.154], [5.934, 4.643, 5.755], [2.359, 10.478, 5.692], [3.961, 5.355, 7.526], [3.424, 9.337, 5.27], [2.252, 0.192, 7.324], [2.692, 1.472, 5.097], [4.458, 0.77, 8.532], [8.807, 7.499, 6.417], [10.143, 7.243, 7.28], [4.354, 6.725, 5.343], [1.244, 8.478, 9.167], [9.283, 3.986, 9.658], [7.302, 2.25, 9.551], [9.003, 0.622, 8.0], [7.481, 0.161, 7.57], [1.895, 8.047, 11.56], [3.358, 4.426, 24.409], [4.508, 2.675, 24.834], [7.44, 7.712, 20.741], [4.742, 2.624, 19.187], [-0.425, 6.356, 19.581], [-0.041, 9.673, 19.307], [9.758, 2.684, 24.838], [3.599, 9.574, 21.005], [3.489, 6.207, 20.913], [0.974, 2.632, 21.159], [2.066, 2.682, 24.785], [6.054, 4.424, 19.042], [4.829, 4.426, 23.02], [8.803, 2.78, 21.158], [8.766, 6.078, 21.149], [4.828, 7.928, 23.018], [9.755, 9.683, 24.833], [5.007, 9.73, 19.536], [7.313, 9.682, 24.783], [7.355, 7.931, 22.826], [4.83, 0.929, 23.015], [9.045, 8.276, 19.74], [2.064, 9.679, 24.78], [3.421, 2.756, 20.759], [6.686, 4.644, 16.369], [2.108, 0.934, 22.825], [1.018, 0.952, 19.199], [2.106, 7.933, 22.821], [8.301, 5.676, 18.794], [4.506, 9.678, 24.83], [4.503, 6.176, 24.833], [10.155, 2.037, 17.318], [4.83, 6.121, 19.394], [0.694, 9.684, 23.307], [2.37, 0.943, 20.716], [7.357, 4.43, 22.828], [9.754, 6.18, 24.834], [1.014, 7.906, 19.22], [7.312, 6.184, 24.784], [6.162, 6.058, 21.091], [5.947, 2.678, 23.308], [7.434, 1.18, 20.733], [0.697, 2.684, 23.31], [4.259, 2.639, 17.3], [4.011, 4.728, 15.221], [7.358, 0.934, 22.827], [6.493, 9.704, 21.108], [7.316, 2.682, 24.785], [2.189, 4.444, 20.619], [3.356, 7.927, 24.406], [8.607, 7.931, 24.411], [7.581, 4.4, 20.634], [5.943, 6.178, 23.309], [8.61, 4.43, 24.412], [2.062, 6.183, 24.776], [3.362, 0.928, 24.409], [0.974, 6.224, 21.161], [-0.417, 2.496, 19.566], [5.945, 9.679, 23.308], [-0.422, 7.933, 23.021], [8.221, 3.146, 18.852], [6.177, 2.787, 21.117], [7.892, 0.773, 16.254], [0.33, 5.723, 14.682], [8.61, 0.933, 24.412], [2.374, 7.913, 20.724], [-0.42, 0.937, 23.022], [2.107, 4.428, 22.823], [0.692, 6.182, 23.305], [0.974, 9.682, 21.133], [3.693, 0.789, 19.218], [-0.422, 4.432, 23.019], [4.744, 6.575, 17.089], [2.173, 8.322, 16.886], [4.076, 8.198, 15.128], [6.137, 0.969, 19.211], [2.706, 2.112, 15.097], [3.314, 3.668, 16.354], [6.234, 6.523, 14.321], [0.198, 5.138, 16.244], [1.794, 9.004, 13.71], [0.095, 10.196, 11.848], [1.603, 4.114, 16.611], [5.098, 2.433, 14.032], [9.568, 0.729, 16.353], [0.456, 4.417, 19.358], [-0.413, 9.771, 17.215], [3.837, 8.173, 16.891], [10.229, 0.802, 14.801], [9.252, 4.262, 16.409], [3.956, 0.009, 13.566], [7.532, 4.418, 17.803], [0.06, 6.449, 17.337], [9.051, 0.565, 19.759], [3.659, 7.928, 18.948], [3.444, 4.598, 18.994], [3.568, 8.664, 13.491], [3.65, 1.708, 13.737], [5.504, 5.549, 15.578], [6.097, 7.896, 19.281]]}, "run_times": ["melt and quench of 2 cells with the learned potential PET-MAD, 64 runs (172 atoms): 3,551 to 6,414 s each on 4 vCPUs (AMD EPYC, Intel Xeon).", "r²SCAN relaxation, 128 runs (172 atoms): 168 to 1,793 s each on 16 vCPUs (AMD EPYC, Intel Xeon).", "HSE06 single point, 2 runs (172 atoms): 1,101 to 1,253 s each on 16 vCPUs (AMD EPYC, Intel Xeon)."]}